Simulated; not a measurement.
{"film": "amorphous In–Ga oxide (In:Ga = 1:2)", "defect": "an oxygen vacancy", "method": "Plane-wave PAW DFT in VASP 6.6.1, with the potentials In_d, Ga_d_GW, Zn, O and H, at 450 eV, in a periodic amorphous cell of about 72 metal atoms, made self-consistent at the one k-point (¼, ¼, ¼). Each run begins with a rough one in PBEsol, which in a charged cell gives a BRMIX warning, as it starts from neutral atoms. Every run is a single point at a structure that r²SCAN relaxed in our DFT code, in a cell that a learned potential had quenched. A defect's structure is a minimum from a search about one site. It needn't be the lowest there, nor its charge the stable one. The cell has one defect for about 100 O, and a uniform background cancels any charge. Its O are matched to the perfect film's by the least movement, which also names any vacant site, and a distance from the defect is from the nearest of that site and its H. r²SCAN and LAK are meta-GGAs, and HSE06 is a screened hybrid. A quadrupole coupling, as NMR sees it, is C_Q = eQV_zz/h, where V_zz is the largest principal value in size of the electric field gradient at the nucleus, with the atoms at rest and no spin. η is that tensor's asymmetry, from 0 to 1, and near 1 the sign of C_Q means little. Q is 2.85783 for ²H, −25.58 for ¹⁷O, 772 for ¹¹⁵In, 107 for ⁷¹Ga and 122 for ⁶⁷Zn, in mb (Pyykkö, Mol. Phys. 116, 1328, 2018), the last good to 8%. The cores are frozen, so their polarisation is left out. The atoms described are any H, any hydroxyl's O, the nearest metal to any H on metal and, where electrons are trapped, the nearby metal or pair of metals whose spheres gain most s electrons in r²SCAN. Beside an H, those must also match the metals that hold the electrons in our DFT code. If that leaves no O or no metal, the most changed one is added, which is that within 4 Å whose 1s level the defect moves most, up or down. In, Ga and Zn count as bonded to O within 2.65, 2.35 and 2.5 Å, and to H within 2.45, 2.2 and 2.25, and H to O within 1.3.", "film's_making": "The film is modelled by 8 cubic, periodic and stoichiometric cells of 180 atoms, with no surface and no hydrogen of their own. A learned potential cooled each from a melt, at 10 K/ps from 1,900 to 700 K, at no pressure. r²SCAN relaxed the cells to zero pressure, though a cube keeps a shear stress of about 1 GPa, and aged them: it put a vacancy (neutral, and +2) or a proton at each O, or a hydride beside each metal atom, relaxed, undid that and relaxed again, and kept any form that was over 0.04 eV lower with no O–O or metal–metal bond. A wider search can still find lower ones. A sputtered or ALD film isn't made so, and its structure may differ.", "known_errors": "Against PySCF's r²SCAN with all electrons in 11 small molecules, the gradients at In, Ga and Zn were on average 10 to 12% too small with the usual potentials, and 2 to 4% with semicore ones, which free the next s and p shells. With either they were about 4% too small at O, and 3% too large at H. In four cells of amorphous InGaZnO₄, semicore potentials raised In's by 10%, Ga's by 9% and Zn's by 4%. No value here is corrected for that. In five defects' cells with the usual potentials, a cutoff of 600 eV or four k-points moved an element's in r²SCAN by under 1% on average. No larger cell was tried, and no second code has repeated a film.", "lab_check": "Against seven measured couplings of Zn, Ga and O in crystalline oxides and hydroxides, r²SCAN's median miss was 20%, which misses our bar of 15%, LAK's 20% and HSE06's 18%. r²SCAN's were 20 to 26% too small at three Ga, 43% at the one Zn, and up to 17% too large at three O. With semicore potentials, which we tried afterwards, its median miss was 18%. We found none at In or H, or in a film.", "series": "Quadrupole couplings: oxygen vacancies in amorphous In–Ga oxide (In:Ga = 1:2)", "cell": {"name": "cell 1, site 135", "atoms_with_no_defect": "In24 Ga48 O108", "side_Å": 13.02, "film's_density_g/cm³": 5.82}, "charge": "0", "metals_about_the_vacant_site_in_the_perfect_film": "InGa3", "atoms_within_4_Å_of_the_defect_or_described_below,_by_their_numbers_in_this_cell,_xyz_in_Å": "the vacant site: 0.00 0.00 0.00; In 16: -1.57 0.80 0.11; Ga 64: -0.09 -1.40 1.32; Ga 51: 1.65 1.46 0.57; O 123: 0.76 0.71 2.04; Ga 44: 1.34 -0.99 -1.64; O 96: 1.40 -2.03 -0.07; O 158: 2.49 0.34 -0.72; O 156: -0.48 -1.68 -1.99; O 147: -2.82 -1.00 -0.22; O 117: 0.87 0.36 -2.89; O 112: -1.08 2.80 -0.67; Ga 28: -1.88 -2.34 -0.96; O 86: -0.95 -3.04 0.53; O 101: -1.96 1.25 2.43; O 116: 1.60 2.93 -0.52; O 134: 1.18 -2.20 2.43; O 92: -1.33 -1.53 2.85; Ga 53: -0.80 -0.51 -3.48; Ga 41: -0.29 1.75 3.32; O 173: -3.46 1.91 0.01; Ga 25: 0.18 3.53 -1.79", "nuclei": [{"nucleus": "¹⁷O of atom 147", "is": "the most changed O within 4 Å", "neighbours_(and_how_many_O_each_metal_has)": "Ga at 1.80 Å (4 O), Ga at 1.83 Å (4 O), In at 2.22 Å (4 O)", "from_the_defect_Å": 3.0, "in_the_perfect_film": "Ga at 1.82 Å (4 O), Ga at 1.88 Å (4 O), In at 2.12 Å (5 O)", "moved_from_there_Å": 0.16, "in_the_perfect_film_in_r²SCAN": {"C_Q_MHz": 5.1, "η": 0.2}, "C_Q_MHz": {"r²SCAN": 4.9, "LAK": 4.53, "HSE06": 5.09}, "η": {"r²SCAN": 0.41, "LAK": 0.42, "HSE06": 0.44}}, {"nucleus": "¹¹⁵In of atom 16", "is": "a metal with a share of the trapped electrons", "neighbours": "O at 2.20, 2.20, 2.22 and 2.40 Å; nearest metal Ga at 2.91 Å", "from_the_defect_Å": 1.76, "in_the_perfect_film": "O at 2.09, 2.12, 2.14, 2.16 and 2.18 Å; nearest metal Ga at 3.09 Å", "moved_from_there_Å": 0.85, "s_electrons_gained_in_r²SCAN": 0.18, "in_the_perfect_film_in_r²SCAN": {"C_Q_MHz": 211, "η": 0.86}, "C_Q_MHz": {"r²SCAN": 357, "LAK": 359, "HSE06": 377}, "η": {"r²SCAN": 0.78, "LAK": 0.83, "HSE06": 0.81}}, {"nucleus": "⁷¹Ga of atom 64", "is": "a metal with a share of the trapped electrons", "neighbours": "O at 1.86, 1.96, 2.01 and 2.14 Å; nearest metal In at 2.91 Å", "from_the_defect_Å": 1.93, "in_the_perfect_film": "O at 1.85, 1.93, 1.96, 1.97 and 2.16 Å; nearest metal Ga at 3.04 Å", "moved_from_there_Å": 0.1, "s_electrons_gained_in_r²SCAN": 0.05, "in_the_perfect_film_in_r²SCAN": {"C_Q_MHz": -14.6, "η": 0.9}, "C_Q_MHz": {"r²SCAN": -17.9, "LAK": -19.2, "HSE06": -18.3}, "η": {"r²SCAN": 0.67, "LAK": 0.63, "HSE06": 0.68}}], "other_atoms_within_4_Å": {"columns": "the atom (and its neighbours), its distance from the defect in Å, C_Q in MHz in the perfect film in r²SCAN, the same here in r²SCAN, LAK and HSE06, and η here in r²SCAN", "rows": ["Ga 51 (4 O, was 5 O) 2.27 14.9 -17.8 -18.0 -18.7 0.24", "O 123 (InGa2) 2.29 4.34 -3.57 -3.52 -3.65 0.81", "Ga 44 (5 O, was 6 O) 2.34 -26.7 -22.1 -22.4 -22.9 0.53", "O 96 (InGa3) 2.47 2.63 2.77 2.66 2.85 0.37", "O 158 (In2Ga2) 2.61 1.18 2.35 2.27 2.32 0.38", "O 156 (Ga3, was InGa3) 2.65 4.08 4.41 4.14 4.63 0.53", "O 117 (InGa3) 3.04 1.77 -1.32 -1.27 -1.34 0.60", "O 112 (InGa2) 3.08 5.49 5.62 5.22 5.81 0.25", "Ga 28 (4 O) 3.15 17.5 13.1 13.0 13.5 0.62", "O 86 (In2Ga2) 3.23 2.50 -2.47 -2.42 -2.52 0.72", "O 101 (InGa3, was Ga3) 3.36 3.61 2.32 2.23 2.40 0.21", "O 116 (In2Ga2) 3.38 3.07 3.81 3.63 3.85 0.42", "O 134 (InGa2) 3.48 4.59 4.52 4.21 4.77 0.33", "O 92 (InGa2) 3.49 5.24 4.83 4.51 5.00 0.61", "Ga 53 (5 O) 3.61 -17.1 -18.8 -18.8 -19.6 0.19", "Ga 41 (5 O, was 4 O) 3.76 15.7 -8.9 -9.0 -9.2 0.23", "O 173 (InGa2) 3.95 2.90 3.03 2.84 3.16 0.52", "Ga 25 (5 O) 3.96 -17.6 -17.0 -17.2 -17.9 0.69"]}, "run_times": ["r²SCAN ground state, with core levels and field gradients, in VASP, 2 runs (179 to 180 atoms): 457 to 533 s each on 16 vCPUs (AMD EPYC, Intel Xeon).", "LAK ground state, with core levels and field gradients, in VASP (179 atoms): 1,072 s on 16 vCPUs (Intel Xeon).", "HSE06 ground state, with core levels and field gradients, in VASP (179 atoms): 3,422 s on 16 vCPUs (Intel Xeon)."]}